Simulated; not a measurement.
{"formula": "MgZr6N", "space_group": "P-1", "property": "surface energy and work function", "of": {"face": "(1 2 -1)", "termination": "Zr, with MgZr4N at 0.32 Å beneath it as cut"}, "method": {"name": "r²SCAN on a slab", "program": "dft", "known_error": "In our r²SCAN tests, work functions were 0.2 eV too low on average and up to 0.7 (37 faces of 16 crystals), and five elements' mean surface energies within 21% of measurement; compounds' are untested."}, "notes": ["The surface stress is rough: in our test on one face of a metal, it went from 0.8 to 1.9 N/m with the mesh and the thickness.", "The cut breaks 27.5 Zr–Zr (3.12 to 3.76 Å), 9.2 Mg–Zr (2.98 to 3.61 Å) and 3.1 Zr–N (2.23 Å) bonds per nm², for the two new faces together.", "The slab is bare and stoichiometric. A learned potential (PET-OMat) chose its cut and starting positions, from which r²SCAN relaxed it. A reconstruction may have been missed, and no other thickness was tried."], "values": {"surface_energy_J_per_m2": 1.54, "work_function_eV": 3.9, "tensile_surface_stress_averaged_over_directions_N_per_m": 1.1, "outer_atoms_move_out_from_slab_middle_A": {"Zr": -0.65}}, "structure": {"cell": {"a": 5.274, "b": 5.858, "c": 5.943, "alpha": 98.65, "beta": 112.75, "gamma": 89.47}, "sites": [["Mg", "1a", 0, 0, 0], ["Zr", "2i", 0.0873, 0.602, 0.2751], ["Zr", "2i", 0.3179, 0.1789, 0.5517], ["Zr", "2i", 0.4467, 0.6988, 0.8391], ["N", "1h", 0.5, 0.5, 0.5]], "relaxed_in": "r²SCAN", "starting_structure": "a calculated one from the Alexandria database", "slab": {"atoms": 40, "thickness_A": 12.8, "surface_cell": {"a": 6.24, "b": 10.52, "gamma": 92.2}}}, "ground_state": {"method": "r²SCAN", "program": "dft", "energy_above_hull_meV_per_atom": 98, "magnetic_order": "none"}, "run_times": {"this_property": ["The learned potential PET-OMat, first guess at the structure, which DFT may not use (8 atoms): 14 s on 4 vCPUs (AMD EPYC).", "The learned potential PET-OMat, screening and relaxations of candidate slabs, 4 runs (at most 112 atoms): from 47 s (1 face) to 5.5 min (19 faces) on 16 vCPUs, summing to 9.1 min.", "r²SCAN relaxation in a fixed cell, 3 runs (cell with vacuum): from 53 s (40 atoms, 20 k-points, 6 steps) to 2.0 min (40 atoms, 24 k-points, 7 steps) on 16 vCPUs (AMD EPYC), summing to 4.5 min.", "r²SCAN single point, 3 runs (cell with vacuum): from 62 s (40 atoms, 54 k-points) to 66 s (40 atoms, 42 k-points) on 16 vCPUs (AMD EPYC), summing to 3.2 min.", "r²SCAN single point (8 atoms, 1,404 k-points): 64 s on 4 vCPUs (AMD EPYC).", "r²SCAN single point, 2 runs (8 atoms): 4 s (1,134 k-points) and 4 s (1,254 k-points) on one H100 GPU.", "Together these used 4.6 vCPU-hours and 7 s of an H100.", "These runs were for 3 cuts of its faces together."]}}